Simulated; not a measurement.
{"formula": "La4GeS3", "space_group": "I4/mmm", "property": "orbital make-up of the electronic states", "method": {"name": "r²SCAN+rVV10, with Löwdin's projections of the states", "program": "our DFT code", "known_error": "In our tests on 61 crystals, our DFT code and VASP agreed within 0.05 eV on a centre and 1 point on a share nine times in ten, but another choice of orbitals often changes a share by 10 to 60% of itself, and typically moves a centre by 0.1 eV, or by 0.3 for an early metal's d and 0.7 for a metal's p."}, "notes": ["Our DFT code projects the states on free atoms' orbitals, made orthogonal by Löwdin's method, and our own script averages over energy, so counts and shares are approximate.", "A shell's centre is the mean energy of the middle 80% of its filled states, over all its element's atoms, and its marks are the means around their 10% and 90% points. Its count includes its share of the bonds, so a formally empty shell has one too.", "Energies are from the Fermi level, and states are counted down to −12 eV, or −17 for La 5d, Ge 4s, Ge 4p and S 3p. A shell may have gaps between its marks, so its centre is a mean and needn't be a level. Weight in a distant band can pull a mark far out, and the centre too.", "Densities of states are of both spins, and are converged to about 5%, except beside narrow peaks and in dips. Those at the Fermi level are averaged over about 0.1 eV, so beside a steep edge they take in its tail.", "The rest of the states lies in shells that aren't named, such as most elements' outer s, or in no orbital, as between the atoms. Most metals' empty p shells aren't projected on, so their neighbours' counts and shares take in part of that weight.", "The d shell of La is wide enough to take in part of the neighbours' states, so its weight in the filled states and at the Fermi level can be too high.", "The f shell of La is empty in the free atom, so its count is mixed in from other states, and its weight in the filled states and at the Fermi level depends much on the projection."], "caution": "The crystal's structure or ground state is in some doubt; see the notes after the results.", "values": {"filled_shells": {"La 5d": {"electrons_per_atom": 2.0, "centre_eV": null, "lower_mark_eV": null, "upper_mark_eV": -0.5}, "La 4f": {"electrons_per_atom": 0.2, "centre_eV": -2.34, "lower_mark_eV": -4.7, "upper_mark_eV": -0.2}, "Ge 4s": {"electrons_per_atom": 1.3, "centre_eV": -7.86, "lower_mark_eV": -8.3, "upper_mark_eV": -7.0}, "Ge 4p": {"electrons_per_atom": 2.9, "centre_eV": -1.67, "lower_mark_eV": -2.4, "upper_mark_eV": -0.9}, "S 3p": {"electrons_per_atom": 4.5, "centre_eV": -4.4, "lower_mark_eV": -5.1, "upper_mark_eV": -3.8}}, "states_at_the_fermi_level_per_eV_per_atom": 0.37, "mean_states_per_eV_per_atom_in_ranges_from_the_fermi_level": {"−1.5 to 0 eV": 0.34, "−0.3 to 0 eV": 0.35, "0 to 0.3 eV": 0.45, "0 to 1.5 eV": 0.74}, "shares_at_the_fermi_level_percent": {"La 5d": 68, "La 4f": 15, "Ge 4p": 8, "S 3p": 4, "the rest": 5}, "states_at_the_fermi_level_per_eV_per_atom_of_its_element": {"La 5d": 0.5, "La 4f": 0.11, "Ge 4s": 0.004, "Ge 4p": 0.24, "S 3p": 0.044}}, "structure": {"cell": {"a": 5.969, "c": 11.965}, "sites": [["La", "4c", 0, 0.5, 0], ["La", "4e", 0, 0, 0.2512], ["Ge", "2a", 0, 0, 0], ["S", "2b", 0, 0, 0.5], ["S", "4d", 0, 0.5, 0.25]], "relaxed_in": "r²SCAN+rVV10", "starting_structure": "a calculated one, made by putting other elements into a structure from the Materials Project or the Crystallography Open Database and relaxing it with the learned potential PET-OMat"}, "ground_state": {"method": "r²SCAN+rVV10", "program": "our DFT code", "energy_above_hull_meV_per_atom": 0, "magnetic_order": "none"}, "notes_on_the_results": {"notes": ["Part of La 5d lies far down, among the s bands, which pull its lower mark down to −8.7 eV, and can pull its centre too, which comes out at −3.10 eV, so neither is given as a value.", "Within 1.5 eV of the Fermi level the density of states, per eV and atom and averaged over about 0.1 eV, is highest (1.55) at the upper end of that range. Within 1.5 eV of the Fermi level it is lowest (0.16) at −0.95 eV.", "The remaining notes are on the crystal's structure and ground state.", "Learned potentials relaxed some other structures of this formula and put them higher, and DFT didn't calculate them, so one may still be lower."]}, "run_times": {"this_property": ["Our DFT code, r²SCAN+rVV10 single point with density of states (8 atoms, 7×7×7 k-mesh, 12×12×12 k-mesh for the density of states): 19 s on 16 vCPUs (AMD EPYC)."]}}